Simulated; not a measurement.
{"formula": "CoIr6Zn", "space_group": "C2/m", "property": "plasma frequency and Fermi velocity", "method": {"name": "r²SCAN", "program": "The DFT code and BoltzTraP2 26.3.1", "known_error": "In our tests on 28 metals, its plasma frequencies missed the measured ones by 13% in the median and were mostly too high, most of all in the magnets Fe and FeSn, at 1.7 and 2.6 times the measured."}, "notes": ["BoltzTraP2 interpolated the bands from 16074 irreducible k-points. The sums over the Fermi surface are at 300 K, without spin–orbit coupling. The plasma frequency is Drude's, unscreened. All electrons are taken to have one mean free path λ, which isn't calculated. Correlations that make electrons heavier are left out.", "These are the figures of the magnetic order that is given, and can change much with that order.", "The remaining notes are on the crystal's structure and ground state.", "r²SCAN puts the magnetic metals Cr, Fe and Co too low in energy beside many of their compounds, so one that has been made can seem unstable, most of all where that element is among its competing phases.", "r²SCAN can give a metal moments that are too large, or that the real one lacks, and can choose the wrong order."], "caution": "The crystal's structure or ground state is in some doubt; see the notes after the results.", "values": {"plasma_frequency_eV": 3.05, "rms_fermi_velocity_1e5_m_per_s": 2.74, "resistivity_times_mean_free_path_1e-16_ohm_m2": 16.1, "lowest_plasma_frequency_eV": 2.49, "highest_plasma_frequency_eV": 3.35, "resistivity_times_mean_free_path_along_best_axis_1e-16_ohm_m2": 13.7, "resistivity_times_mean_free_path_along_worst_axis_1e-16_ohm_m2": 23.3}, "structure": {"cell": {"a": 8.469, "b": 3.81, "c": 7.644, "beta": 116.86}, "sites": [["Co", "2a", 0, 0, 0], ["Ir", "4i", 0.2484, 0, 0.373], ["Ir", "4i", 0.2517, 0, 0.8771], ["Ir", "4i", 0.4996, 0, 0.7551], ["Zn", "2c", 0, 0, 0.5]], "relaxed_in": "r²SCAN", "starting_structure": "a calculated one from the Alexandria database"}, "ground_state": {"method": "r²SCAN", "program": "dft", "energy_above_hull_meV_per_atom": 21, "magnetic_order": "antiferromagnetic", "kind_of_order_is_decided_in_this_method": false}, "notes_on_the_results": {"notes": ["The plasma frequency is 3.35 eV along b, 3.23 along [10−1] and 2.49 at 8° from [101], with a root mean square of 3.05. On their own k-mesh, these sums have 0.65 states per eV and atom at the Fermi level.", "The resistivity times λ is 13.7 × 10⁻¹⁶ Ω m² along b, 14.1 at 6° from [10−1] and 23.3 at 12° from [101], with a harmonic mean of 16.1.", "The remaining notes are on the crystal's structure and ground state.", "The magnetic order is undecided, since the lowest states are too close to rank with confidence."]}, "run_times": {"this_property": ["r²SCAN single point with band energies, 67 runs (16 atoms, 480 k-points, spin-polarised): from 43 s (bands at 412 k-points) to 3.8 min (bands at 390 k-points) on 16 vCPUs, summing to 92 min.", "BoltzTraP2, band interpolation and Boltzmann transport, 4 runs (16 atoms, 22 bands): from 4 s (111 irreducible k-points) to 25 s (1,985 irreducible k-points) on 4 vCPUs (AMD EPYC), summing to 41 s.", "BoltzTraP2, band interpolation and Boltzmann transport, 2 runs (16 atoms, 22 bands): 1.7 min (5,459 irreducible k-points) and 14 min (16,074 irreducible k-points) on 32 vCPUs.", "Together these used 33 vCPU-hours."]}}